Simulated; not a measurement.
{"formula": "Sr2TiMoO6", "space_group": "C2/m", "property": "band gap and magnetic moments under pressure", "method": {"name": "r²SCAN+U (U = 1.4 eV on Ti and 2.7 eV on Mo), from cells of slightly less and more volume with the shape and atoms relaxed, at 0 K", "program": "dft", "known_error": "In our tests of r²SCAN on nine mostly stiff crystals without moments, the gap's dE/d ln V was on average 1.0 eV from the measured one and its dE/dP 7 meV per GPa, though a soft crystal's error per GPa can be many times that, and those tests say nothing of a magnet's slopes."}, "notes": ["The remaining notes are on the crystal's structure and ground state.", "The crystal's structure is within 0.1 Å of space group I4/m.", "The gap in r²SCAN+U may be too narrow, but a U on Mo or W can also open a gap in a crystal that is really a metal.", "r²SCAN+U can choose the wrong magnetic order, or give one to a crystal that really has none.", "With a U, an order of the d orbitals can distort a crystal far more than it really does."], "caution": "Some of these results are doubtful; see the notes after them.", "values": {"gap_slope_with_pressure_meV_per_GPa": -6.3, "gap_slope_with_log_volume_eV": 1.13, "least_direct_gap_slope_with_log_volume_eV": -0.06, "log_moment_slope_with_log_volume": 0.29, "hydrostatic_bulk_modulus_GPa": 180}, "structure": {"cell": {"a": 7.855, "b": 7.92, "c": 5.582, "beta": 134.39}, "sites": [["Sr", "4g", 0, 0.2508, 0], ["Ti", "2c", 0, 0, 0.5], ["Mo", "2d", 0, 0.5, 0.5], ["O", "4h", 0, 0.2482, 0.5], ["O", "4i", 0.2149, 0, 0.4334], ["O", "4i", 0.2739, 0, 0.9834]], "relaxed_in": "r²SCAN+U (U = 1.4 eV on Ti and 2.7 eV on Mo)", "starting_structure": "a calculated one from the Materials Project"}, "ground_state": {"method": "r²SCAN+U", "program": "dft", "energy_above_hull_meV_per_atom": 8, "band_gap_eV": 0.51, "magnetic_order": "antiferromagnetic"}, "notes_on_the_results": {"notes": ["With 2% less and more volume (steps of 0.02 in ln V), and the shape and atoms relaxed, in the same magnetic order, the pressure changes by +3.76 and −3.45 GPa, which is a bulk modulus of 180 GPa. Each 1% of volume changes a by 0.35%, b by 0.27% and c by 0.39%, and the angles too.", "The r²SCAN+U gap changes by −23 meV when squeezed and by +22 meV when stretched, so dE/d ln V is 1.13 eV and dE/dP is −6.3 meV per GPa.", "The least direct gap changes by +2 meV when squeezed and by 0 meV when stretched, so its dE/d ln V is −0.06 eV and its dE/dP is 0.3 meV per GPa. The two sides differ, so that slope is rough.", "The integral of the spin density's size, which is 0.20 μB per atom, changes by −0.57% when squeezed and by +0.58% when stretched, so d ln m/d ln V is 0.29.", "Its elastic constants didn't settle whether the structure is mechanically stable, and these results are for it with its symmetry kept.", "A slope of under 1 eV in the volume is within the method's error, so even its sign is unsure.", "The remaining notes are on the crystal's structure and ground state.", "The crystal's relaxation began in space group I4/m with 10 atoms in the primitive cell, and didn't keep that symmetry."]}, "run_times": {"this_property": ["r²SCAN+U relaxation in a fixed cell, 9 runs (20 atoms, 150 k-points, spin-polarised): from 24 s (1 step) to 74 s (4 steps) on 16 vCPUs (AMD EPYC), summing to 6.9 min.", "r²SCAN+U single point with band energies, 3 runs (20 atoms, 150 k-points, spin-polarised): from 25 s (bands at 54 k-points) to 43 s (bands at 59 k-points) on 16 vCPUs, summing to 96 s.", "Together these used 2.3 vCPU-hours."]}}